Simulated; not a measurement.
{"formula": "Rh5Pt4", "space_group": "I4/mmm", "property": "Bader charges", "method": {"name": "r²SCAN, with Bader's analysis of the density", "program": "our DFT code", "known_error": "In our tests on over 100 crystals, our DFT code's and VASP's mean charges of an element differed by 0.01 e in the median, and by about 0.3 e at most, in perchlorates, where our DFT code's match a calculation with all the electrons."}, "notes": ["A Bader charge is not an oxidation state: in a salt it's usually smaller, and in an alloy it also counts how the atoms share the space.", "Our own script averages the atoms' charges, and gives any maximum of the density on a bond between two like atoms of a non-metal or metalloid to those atoms.", "Electrons between the atoms, as in an electride, count as an atom's unless the density has a maximum there.", "The values leave out spin–orbit coupling."], "structure": {"cell": {"a": 8.202, "c": 3.856}, "sites": [["Rh", "2a", 0, 0, 0], ["Rh", "8i", 0.3378, 0, 0], ["Pt", "8h", 0.3333, 0.3333, 0]], "relaxed_in": "r²SCAN", "starting_structure": "a calculated one from the Alexandria database"}, "values": {"mean_charges_e": {"Rh": 0.16, "Pt": -0.2}, "mean_basin_volumes_Å3": {"Rh": 13.5, "Pt": 15.6}}, "ground_state": {"method": "r²SCAN", "program": "our DFT code", "energy_above_hull_meV_per_atom": 5, "magnetic_order": "none"}, "run_times": {"this_property": ["Our DFT code, r²SCAN single point with Bader charges (9 atoms, 648 k-points): 29 s on 4 vCPUs (AMD EPYC)."]}}